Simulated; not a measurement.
{"material": "amorphous SiO₂/largely crystalline HfO₂ with an oxide layer of 75% P and 25% Ga", "family": "dipole layers between amorphous silica and largely crystalline hafnia", "design": {"dopant": "P", "codopant": "Ga", "share": 25}, "added_cations_1e14_per_cm2": {"Ga": 1.81, "P": 5.44}, "method": "Learned potentials made this structure. NEP89 quenched the two films, and PET-MAD relaxed them, and then, with every mass set to 25 u, melted the middle of the stack at 5000 K, held it at 3200 K for 4.5 ps, cooled it to 1400 K in 9 ps and then to 100 K, and relaxed it. r²SCAN in our DFT code at 500 eV (PAW, Γ point, dipole correction) then relaxed it for up to 12 steps, towards 0.12 eV/Å. Atoms tagged 0 stayed where the potentials put them, and those tagged 2 moved as one body. The undoped stacks' and crystalline oxides' values were calculated beforehand in our DFT code, with the same PAW files. A threshold shift is the vacuum step of a blank, which is the same stack with a layer of HfO₂, less this stack's. In trials with P alone, no chain of bonds joined the silica to the hafnia in 3 of 16 cells. The shift of such a cell is that of two separate faces with the oxide between them, and not of a bonded gate stack.", "check_against_measurements": {"summary": "This method missed its check against measured shifts twice. At first, against the stack with no layer, only three of La, Al, Y, Mg and Sc had the right sign, where four were asked. The blank was brought in after that, and Ti, Ta, Sr and three lanthanides were tried, the last with Y standing in for them in the melt. Differences between layers were then 0.32 V off (root mean square), where 0.25 was allowed and predicting no change gives 0.44. Against the blank, ten of the 11 shifts were too negative, and two of the three measured as positive weren't reproduced. The most negative shift was about twice the largest reported for it, and for the four new elements with negative measured shifts, differences were no better than predicting none. So the check supports a large change's direction, and not its size. Most measured doses are unknown, and two values are inferred from abstracts. The other elements, and the gap, thickness and energy, are unchecked.", "properties": {"threshold shift": {"bar": "missed, with differences between layers 0.32 V off, where 0.25 was allowed and predicting no change gives 0.44, and two of three measured positive shifts not reproduced", "least_change_taken_as_resolved": "0.75 V"}}}, "limits": "There is no silicon channel, gate metal or fixed charge, and the layer was put at the interface by hand. The potentials have no explicit long-range electrostatics. PET-MAD's energies favour large dipoles more than r²SCAN's do, so it probably exaggerates differences between layers. The slab's free faces can set its gap. The melt's height is fixed by an assumed volume for each oxide, which the added thickness mostly repeats.", "zero_of_the_shifts": "The blank only adds HfO₂ to HfO₂, which should shift nothing, yet its vacuum step lies 0.26 ± 0.05 V from that of the stack with no layer, for an unknown cause. So the zero of these shifts is unsure by about that much, and those from the blank were mostly more negative than the measured ones.", "cells": 124, "threshold_shift_V": {"mean": -0.287, "standard_error": 0.1}, "added_thickness_angstrom": {"mean": 3.449, "standard_error": 0.028}, "slab_gap_r2SCAN_plus_HSE06_opening_eV": {"mean": 4.871, "standard_error": 0.057}, "energy_per_cation_from_crystalline_oxide_eV": {"mean": -0.555, "standard_error": 0.035}, "single_cells_shifts_V": [-0.04, -0.61, -1.75, 0.3, 0.02, -0.35, -0.73, -1.07, -0.02, 0.05, -0.26, -1.0, -2.7, 0.11, -0.73, 0.08, -1.23, -2.21, -1.15, -1.21, 0.37, -0.4, 0.15, 1.74, -0.88, -0.69, -1.86, -1.08, 0.55, 0.74, 0.23, -0.65, -1.28, 0.83, -0.22, 0.32, 0.13, -1.32, -1.8, -0.58, -1.63, -0.41, -1.24, -2.88, 0.31, 1.6, -1.03, 0.85, -0.85, 0.64, -0.11, 0.38, 0.37, -2.09, -0.66, 1.61, 0.12, -0.82, -1.14, -0.49, -1.52, 1.16, -1.06, -0.87, 0.31, 0.91, -0.89, -0.29, -0.41, -2.44, 0.54, 1.88, -1.3, -1.13, -0.42, 1.64, 0.62, -2.66, 0.32, 0.27, -0.26, -0.91, -1.14, -1.29, -1.1, -2.37, 1.52, -1.29, 0.3, 0.41, -1.14, 2.01, 1.37, 0.89, 0.52, 0.6, 1.19, -1.81, 1.4, -2.46, -0.12, 0.21, 0.05, -1.16, -0.67, -0.37, -0.22, 1.24, 2.15, 0.38, -1.44, 2.2, -0.37, -1.48, 1.33, 0.3, 0.43, -1.0, -0.98, 0.75, 0.67, -0.1, 0.53, -1.29], "report": "Means over 124 cells, each ± its standard error. Learned potentials melted, quenched and relaxed them, and r²SCAN relaxed their middles further.\nLeft out: 3 because the gap was under 0.2 eV; 1 because an atom of the melt reached an outer face.\nThreshold shift from the blank: −0.29 ± 0.10 V. Single cells scatter by 1.11 V, with quartiles of −1.11, −0.28 and +0.39 V.\nThat is a dipole of −0.10 ± 0.04 D for each added cation, counted positive where the hafnia's side is positive.\nFrom the stack with no layer, the shift would be −0.02 ± 0.11 V. The check against measurements didn't settle which zero is better.\nFormal ionic charges on the same atoms, with no electronic screening, would give −0.42 ± 0.38 V from the blank.\nIn 4 of the cells, HSE06 at fixed atoms moves the shift by −0.02 ± 0.02 V. That isn't included.\nNo measured shift was compared for Ga.\nNo measured shift was compared for P.\nGa: effective coordination number 4.0, with Ga–O bonds of 1.85 Å. Of its oxygens, 23% also bind Si and 36% Hf. Its depths have a standard deviation of 1.9 Å.\nP: effective coordination number 3.9, with P–O bonds of 1.54 Å. Of its oxygens, 16% also bind Si and 58% Hf. Its depths have a standard deviation of 1.8 Å.\nAgainst the stack with no layer, Si–O–Si bridges change by +1.1 ± 0.2 a cell, and oxygens on just one Si by −2.0 ± 0.3. Against the blank, whose HfO₂ itself opens about two bridges, they change by +3.1 ± 0.2 and −6.1 ± 0.3.\nCells with an O–O bond: 3.\nThickness added to the stack with no layer: +3.45 ± 0.03 Å. The melt was held 3.33 Å taller, by an assumed 45.9 Å³ for each added cation with its oxygen, so this thickness mostly repeats an input.\nGap of the whole slab: 4.87 ± 0.06 eV, against 5.09 in the blank. It is r²SCAN's mean of 3.77 eV, plus the 1.10 eV that HSE06 adds in 4 of the cells.\nIn r²SCAN the highest filled state lies 95% on O, with 33% in the two unmelted outer layers. In r²SCAN the lowest empty state lies 45% on O, 45% on Hf, with 58% in the two unmelted outer layers. A state's shares are as our DFT code divides it among the atoms, and another division would give other shares.\nEnergy to take in a cation from Ga₂O₃ (space group 12, relaxed in r²SCAN in VASP) and P₂O₅ (space group 62, relaxed in r²SCAN in VASP): −0.55 ± 0.04 eV. It includes what the fast quench leaves in the glass.\nIn trials with P alone, no chain of bonds joined the silica to the hafnia in 3 of 16 cells. The shift of such a cell is that of two separate faces with the oxide between them, and not of a bonded gate stack.\nr²SCAN's root mean square force on the melted atoms was 0.23 eV/Å before it relaxed them. The largest force left in a cell has a median of 0.10 eV/Å, and is at most 2.23.", "run_times": ["melt and quench of 2 cells with the learned potential PET-MAD, 64 runs (170 atoms): 2,056 to 5,456 s each on 4 vCPUs (AMD EPYC, Intel Xeon).", "r²SCAN relaxation in our DFT code, 127 runs (170 atoms): 117 to 1,226 s each on 16 vCPUs (AMD EPYC, Intel Xeon).", "HSE06 single point in our DFT code, 4 runs (170 atoms): 515 to 1,251 s each on 16 vCPUs (AMD EPYC, Intel Xeon)."]}